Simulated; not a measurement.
{"formula": "Ba3Pd2Zn4", "space_group": "C2/m", "property": "relaxed structure and formation energy", "method": {"name": "r²SCAN", "program": "dft", "known_error": "On alloys and other crystals with few anions or none in our tests, it missed measured formation enthalpies by 0.05 eV per atom and volumes by 1.5% on average. Its competing phases and elements may have used any of our builds. Put on one zero, their energies agreed within 0.13 meV per atom in nine of ten, but about one magnetic run in fifty ended in another state."}, "notes": ["A learned potential took the relaxation's first steps, and DFT finished it. No distortion of lower symmetry was looked for, except any that an order of spins or orbitals brings, so the crystal may be unstable against one.", "The hull is built from a list of measured and predicted phases of these elements, in the same method. Most of those were relaxed by a learned potential and then loosely by DFT, which in a few left the potential's cell as it was.", "In our tests the cohesive energies of 22 transition metals missed by 0.4 eV per atom on average, and a compound carries its elements' errors in proportion.", "The states at the Fermi level are averaged over about 0.1 eV.", "A label such as Ba1 counts that element's sites, in the structure's order.", "The formation energy is relative to bcc Ba, fcc Pd (ferromagnetic in r²SCAN, unlike the real metal; the moments lower that metal by about 10 meV per Pd atom) and hcp Zn."], "values": {"formation_energy_eV_per_atom": -0.4, "energy_above_hull_meV_per_atom": 46, "cohesive_energy_eV_per_atom": 2.64, "band_gap_eV": 0.0, "states_at_fermi_level_per_eV_per_atom": 0.57, "unenhanced_sommerfeld_coefficient_mJ_per_K2_per_mol_of_atoms": 1.35, "density_g_per_cm3": 6.17, "volume_Å3_per_atom": 26.52, "magnetic_order": "none", "dimensions_of_bonding": 3, "is_polar": false, "nearest_neighbours_Å": {"Pd–Zn": 2.6, "Ba–Zn": 3.31}, "neighbours": {"Ba1": "8 Zn (4 at 3.36, 2 at 3.49 and 2 at 4.05 Å) and 4 Pd at 3.64 Å", "Ba2": "8 Zn at 3.31 to 3.73 Å, 3 Pd (2 at 3.34 and 1 at 3.42 Å) and 1 Ba at 3.61 Å", "Pd": "4 Zn (2 at 2.60, 1 at 2.61 and 1 at 2.64 Å) and 5 Ba (2 at 3.34, 1 at 3.42 and 2 at 3.64 Å)", "Zn1": "3 Pd (2 at 2.60 and 1 at 2.64 Å), 2 Zn at 2.91 Å and 6 Ba at 3.31 to 4.05 Å", "Zn2": "1 Pd at 2.61 Å, 2 Zn at 2.63 Å and 6 Ba (2 at 3.36, 2 at 3.37 and 2 at 3.49 Å)"}, "lowest_mixture_of_other_formulas": [{"formula": "BaPdZn", "space_group": "P6_3/mmc", "share_of_atoms": 0.467, "formation_energy_eV_per_atom": -0.546, "structure_is_from": "OQMD"}, {"formula": "BaZn5", "space_group": "Cmcm", "share_of_atoms": 0.267, "formation_energy_eV_per_atom": -0.26, "structure_is_from": "the Materials Project"}, {"formula": "Ba2PdZn", "space_group": "R3m", "share_of_atoms": 0.267, "formation_energy_eV_per_atom": -0.456, "structure_is_from": "OQMD"}], "energy_above_that_mixture_meV_per_atom": 46}, "structure": {"cell": {"a": 11.888, "b": 4.355, "c": 9.873, "beta": 110.95}, "sites": [["Ba", "2a", 0, 0, 0], ["Ba", "4i", 0.3932, 0, 0.3162], ["Pd", "4i", 0.3256, 0, 0.7042], ["Zn", "4i", 0.1663, 0, 0.4365], ["Zn", "4i", 0.2713, 0, 0.9384]], "relaxed_in": "r²SCAN", "before_relaxation": {"source": "a calculated one from the Alexandria database", "space_group": "C2/m", "cell": {"a": 12.017, "b": 4.435, "c": 9.887, "beta": 111.12}, "sites": [["Ba", "2a", 0, 0, 0], ["Ba", "4i", 0.3888, 0, 0.3133], ["Pd", "4i", 0.3284, 0, 0.7033], ["Zn", "4i", 0.1597, 0, 0.4344], ["Zn", "4i", 0.2727, 0, 0.9379]]}}, "notes_on_the_results": {"notes": ["Another structure of this formula, one from Alexandria in space group C2/m too but with its atoms arranged differently, lies 11 meV per atom below the crystal. That structure has a formation energy of −0.410 eV per atom and 27.1 Å³ per atom, and is listed with 9 atoms in its primitive cell. On its own mesh of k-points, that structure's gap is zero in r²SCAN.", "No lower state came from starting with parallel or opposed spins."]}, "run_times": {"relaxation_and_ground_state": ["The learned potential PET-MAD, first guess at the structure, which DFT may not use (9 atoms): 11 s on 4 vCPUs (AMD EPYC).", "r²SCAN single point, 4 runs (9 atoms): from 14 s (144 k-points, light settings) to 36 s (50 k-points, spin-polarised) on 4 vCPUs (Intel Xeon), summing to 88 s.", "r²SCAN single point, 9 runs: from 5 s (9 atoms, 144 k-points, spin-polarised, light settings) to 50 s (18 atoms, 72 k-points, spin-polarised, light settings) on 16 vCPUs, summing to 2.4 min.", "r²SCAN relaxation (9 atoms, 180 k-points, 5 steps): 7 s on 16 vCPUs (AMD EPYC).", "r²SCAN single point with band energies (9 atoms, 240 k-points, bands at 282 k-points): 12 s on 16 vCPUs (AMD EPYC).", "Together these used 50 vCPU-minutes."]}}